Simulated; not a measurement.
{"formula": "Ba2NF", "space_group": "Fd-3m", "property": "band gap under pressure", "method": {"name": "r²SCAN, from cells of slightly less and more volume with the shape and atoms relaxed, at 0 K", "program": "dft", "known_error": "In our tests of r²SCAN on nine mostly stiff crystals without moments, the gap's dE/d ln V was on average 1.0 eV from the measured one and its dE/dP 7 meV per GPa, though a soft crystal's error per GPa can be many times that."}, "structure": {"origin_choice": 2, "cell": {"a": 11.356}, "sites": [["Ba", "32e", 0.2427, 0.2427, 0.2427], ["N", "16c", 0, 0, 0], ["F", "16d", 0.5, 0.5, 0.5]], "relaxed_in": "r²SCAN", "starting_structure": "a calculated one from the Open Quantum Materials Database"}, "values": {"gap_slope_with_pressure_meV_per_GPa": -33.8, "gap_slope_with_log_volume_eV": 1.81, "least_direct_gap_slope_with_log_volume_eV": 1.81, "hydrostatic_bulk_modulus_GPa": 53.6}, "ground_state": {"method": "r²SCAN", "program": "dft", "energy_above_hull_meV_per_atom": 0, "band_gap_eV": 1.02, "magnetic_order": "none"}, "notes_on_the_results": {"notes": ["With 2% less and more volume (steps of 0.02 in ln V), and the shape and atoms relaxed, the pressure changes by +1.13 and −1.02 GPa, which is a bulk modulus of 53.6 GPa.", "The r²SCAN gap changes by −38 meV when squeezed and by +35 meV when stretched, so dE/d ln V is 1.81 eV and dE/dP is −33.8 meV per GPa.", "The gap stays direct, so the least direct gap has nearly the same slope.", "The remaining notes are on the crystal's structure and ground state.", "At its size, the gap in r²SCAN is typically 20 to 40% too narrow, by our tests, and can be under half the real one."]}, "run_times": {"this_property": ["r²SCAN relaxation in a fixed cell, 3 runs (16 atoms, 5×5×5 k-mesh): from 5 s (1 step) to 6 s (2 steps) on 16 vCPUs (AMD EPYC), summing to 17 s.", "r²SCAN single point with band energies, 3 runs (16 atoms, bands at 8 k-points): from 7 s (3×3×3 k-mesh) to 14 s (4×4×4 k-mesh) on 4 vCPUs, summing to 33 s.", "Together these used 6.7 vCPU-minutes."]}}